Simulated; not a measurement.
{"formula": "BaNdZn3GaO7", "space_group": "P6_3mc", "property": "effective masses", "method": {"name": "r²SCAN without spin–orbit coupling or phonons, as the bare bands' conductivity masses, averaged over each edge's carriers at 300 K", "program": "Our DFT code and BoltzTraP2 26.3.1"}, "notes": ["A carrier's mass is the harmonic mean over directions.", "The distance to the next band is the least at one k-point, among the states within 0.1 eV of the edge.", "Real 4f levels, which are left out, can lie within the gap, and then take the place of a band edge.", "Values are capped at 50 mₑ. A heavier mass is only rough, and the interpolation's noise can make it far too light.", "The remaining notes are on the crystal's structure and ground state.", "Nd is calculated as trivalent, with its 4f electrons held in the core, so their moment and levels are left out. Its PAW file is pslibrary's, regenerated with an added f projector that was set by agreement with VASP.", "The gap in r²SCAN is usually too narrow, but the 4f levels that are left out, above all Pr's and Tb's, can really lie inside a wide gap, and make the real one narrower still."], "caution": "Some of these results are doubtful; see the notes after them.", "structure": {"cell": {"a": 6.419, "c": 10.514}, "sites": [["Ba", "2b", "1/3", "2/3", 0], ["Nd", "2b", "1/3", "2/3", 0.3438], ["Zn", "6c", 0.1692, 0.8308, 0.6562], ["Ga", "2a", 0, 0, 0.4068], ["O", "2a", 0, 0, 0.2282], ["O", "6c", 0.1549, 0.8451, 0.4673], ["O", "6c", 0.4945, 0.5055, 0.199]], "relaxed_in": "r²SCAN", "starting_structure": "a calculated one from the Open Quantum Materials Database"}, "values": {"electron_mass_mₑ": 0.34, "electron_density_of_states_mass_mₑ": 0.33, "effective_density_of_conduction_states_at_300_K_per_cm3": 4.8e+18, "conduction_bottom_at": "Γ", "distance_to_the_next_conduction_band_eV": 1.66, "hole_mass_mₑ": 3.1, "hole_masses_by_direction_mₑ": {"in the ab plane": 2.1, "along c": "over 50"}, "hole_density_of_states_mass_mₑ": 8.4, "effective_density_of_valence_states_at_300_K_per_cm3": 6.1e+20, "valence_top_at": "Γ", "distance_to_the_next_valence_band_eV": 0.0}, "ground_state": {"method": "r²SCAN", "program": "our DFT code", "energy_above_hull_meV_per_atom": 5, "magnetic_order_without_4f_moments": "none"}, "notes_on_the_results": {"notes": ["Holes, whose edge lies at Γ: 2.08 mₑ in the ab plane and 74 along c, with a harmonic mean of 3.08. Their density-of-states mass, with all bands and valleys, is 8.43 mₑ. Two bands meet at the edge."], "on_the_method": {"known_error": "We have no test on bands as narrow as its holes', whose masses depend strongly on the functional, and whose real carriers often hop as small polarons."}}, "run_times": {"this_property": ["Our DFT code, r²SCAN single point with band energies, 5 runs (26 atoms, 48 k-points): from 14 s (bands at 24 k-points) to 79 s (bands at 320 k-points) on 16 vCPUs (AMD EPYC), summing to 3.5 min.", "BoltzTraP2, band interpolation and Boltzmann transport (26 atoms, 7 bands, 172 irreducible k-points): 5 s on 4 vCPUs (AMD EPYC).", "Together these used 57 vCPU-minutes."]}}